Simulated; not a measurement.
{"formula": "Cu2RuO5", "space_group": "P4mm", "property": "lattice thermal conductivity", "of": {"temperature_K": 300}, "method": {"name": "harmonic phonons by finite displacements in r²SCAN+rVV10", "program": "Our DFT code for the forces and phonopy 4.13 for the interpolation, with our own scripts for the force constants and sums", "known_error": "In our tests of r²SCAN, 11 of 136 crystals with a measured structure had an imaginary mode, and in 7 crystals whose lowest mode was at 20i to 73i cm⁻¹, VASP's lay within 9 cm⁻¹ of it."}, "notes": ["The remaining notes are on the crystal's structure and ground state.", "r²SCAN binds monovalent Cu in oxides too weakly against divalent Cu and the metal, by about 0.1 eV for each Cu atom in our test against measurement. So it makes Cu₂O unstable against CuO and Cu, though the real one is stable.", "Without a U, the gap in r²SCAN+rVV10 of a compound with moments on an open d shell can be several times too narrow.", "r²SCAN+rVV10 can choose the wrong magnetic order, or give one to a crystal that really has none."], "caution": "Some of these results are doubtful; see the notes after them.", "structure": {"cell": {"a": 5.375, "c": 4.867}, "sites": [["Cu", "2c", 0.5, 0, 0], ["Ru", "1a", 0, 0, 0.1896], ["O", "1a", 0, 0, 0.5296], ["O", "4d", 0.2285, 0.2285, 0.0364]], "relaxed_in": "r²SCAN+rVV10", "starting_structure": "a calculated one from the Alexandria database"}, "values": {"conductivity_W_per_m_K": null}, "ground_state": {"method": "r²SCAN+rVV10", "program": "our DFT code", "energy_above_hull_meV_per_atom": 179, "magnetic_order": "antiferromagnetic"}, "notes_on_the_results": {"notes": ["No conductivity was calculated, since the Boltzmann equation needs every phonon to be real.", "There are imaginary modes at 1 of the 6 wavevectors that were calculated. The lowest calculated mode is 19i cm⁻¹ at R. It has 49% of its kinetic energy on O, 36% on Cu and 14% on Ru. O moves furthest. So the crystal would probably distort at 0 K, unless zero-point motion prevents it. Heat can make such a structure stable, which harmonic phonons can't show.", "The remaining notes are on the crystal's structure and ground state.", "The crystal's relaxation began in space group Cm with 8 atoms in the primitive cell, and ended within 0.03 Å of the higher symmetry of space group P4mm."]}, "run_times": {"this_property": ["Our DFT code, r²SCAN+rVV10 single point, 40 runs (spin-polarised): from 18 s (8 atoms, 384 k-points) to 94 s (16 atoms, 192 k-points) on 16 vCPUs (AMD EPYC), summing to 33 min.", "Our DFT code, PBEsol+U single point, 4 runs (8 atoms, spin-polarised): from 11 s (36 k-points, light settings) to 21 s (72 k-points) on 4 vCPUs (AMD EPYC), summing to 63 s.", "Our DFT code, PBEsol+U single point (8 atoms, 256 k-points, spin-polarised): 18 s on 16 vCPUs (AMD EPYC).", "Our DFT code, PBEsol+U search for the lowest filling of the orbitals, 2 runs (8 atoms, 16 k-points, spin-polarised, light settings): 8 to 11 s each on 4 vCPUs (AMD EPYC).", "Our DFT code, PBEsol+U relaxation, 3 runs (8 atoms, spin-polarised): from 16 s (108 k-points, 2 steps) to 27 s (128 k-points, 9 steps) on 16 vCPUs (AMD EPYC), summing to 64 s.", "Our DFT code, PBEsol+U single point with band energies, 2 runs (8 atoms, 250 k-points, spin-polarised): 23 s (bands at 24 k-points) and 69 s (bands at 393 k-points) on 16 vCPUs (AMD EPYC).", "Our DFT code, PBEsol+U DFPT permittivity and Born charges with their ground state (8 atoms, 250 k-points, 360-point k-mesh for the field's response in a reduced basis, 896-point k-mesh for the sum of the electric susceptibility, spin-polarised): 3.4 min on 16 vCPUs (AMD EPYC).", "phonopy, phonon spectrum and thermal properties from given force constants (8 atoms): 3 s on 4 vCPUs (AMD EPYC).", "phonopy, phonon density of states from given force constants (8 atoms): 3 s on 4 vCPUs (AMD EPYC).", "Together these used 11 vCPU-hours."]}}